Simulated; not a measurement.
{"formula": "Ca2LaRuC4", "space_group": "C2/m", "property": "electric field gradients and quadrupole couplings", "method": {"name": "r²SCAN", "program": "dft", "known_error": "In our tests on 74 crystals, 83 quadrupole couplings of various elements lay typically 10% from the measured ones, and within 25% four times in five, though small ones can be far off."}, "notes": ["The gradients are for atoms at rest. Vzz is the tensor's principal value of largest size. A coupling is the size of eQVzz/h, for the isotope's tabulated quadrupole moment Q (Stone, IAEA, INDC(NDS)-0833, 2021). A site's number counts its element's sites in the structure's order."], "caution": "Some of these results are doubtful; see the notes after them.", "structure": {"cell": {"a": 16.832, "b": 3.755, "c": 4.335, "beta": 99.54}, "sites": [["Ca", "4i", 0.1774, 0, 0.7115], ["La", "2a", 0, 0, 0], ["Ru", "2d", 0, 0.5, 0.5], ["C", "4i", 0.3289, 0, 0.7749], ["C", "4i", 0.394, 0, 0.6516]], "relaxed_in": "r²SCAN", "starting_structure": "a calculated one from the Open Quantum Materials Database"}, "values": {"sites": {"Ca": {"Vzz_1e21_V_per_m2": -2.4, "asymmetry": 0.48, "isotope": "43Ca", "quadrupole_coupling_size_MHz": 2.36, "highest_NQR_line_MHz": 0.494}, "La": {"Vzz_1e21_V_per_m2": 25.4, "asymmetry": 0.62, "Vzz_axis": "at 68° to its shortest bond (to C)", "isotope": "139La", "quadrupole_coupling_size_MHz": 126, "highest_NQR_line_MHz": 26.0}, "Ru": {"Vzz_1e21_V_per_m2": -22.8, "asymmetry": 0.11, "isotope": "101Ru", "quadrupole_coupling_size_MHz": 254, "highest_NQR_line_MHz": 76.0}, "C1": {"Vzz_1e21_V_per_m2": -4.73, "asymmetry": 0.03}, "C2": {"Vzz_1e21_V_per_m2": -5.15, "asymmetry": 0.07}}}, "ground_state": {"method": "r²SCAN", "program": "dft", "energy_above_hull_meV_per_atom": 72, "magnetic_order": "none"}, "notes_on_the_results": {"notes": ["At Ca, Ru, C1 and C2, a coarser mesh of k-points may change the gradient by up to a quarter, or by 0.04 × 10²¹ V/m² where it is small."]}, "run_times": {"this_property": ["r²SCAN single point with electric field gradients, 2 runs (8 atoms): 17 s (1,620 k-points) and 29 s (3,072 k-points) on 16 vCPUs (AMD EPYC)."]}}